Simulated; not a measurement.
{"material": "amorphous SiO₂/largely crystalline HfO₂ with an oxide layer of 50% Nb and 50% Tm, at 10.9×10¹⁴ cations/cm²", "family": "thinner and thicker dipole layers between amorphous silica and largely crystalline hafnia", "design": {"dopant": "Nb", "codopant": "Tm", "share": 50, "cations": 12}, "added_cations_1e14_per_cm2": {"Nb": 5.44, "Tm": 5.44}, "method": "Learned potentials made this structure. NEP89 quenched the two films, and PET-MAD relaxed them, and then, with every mass set to 25 u, melted the middle of the stack at 5000 K, held it at 3200 K for 4.5 ps, cooled it to 1400 K in 9 ps and then to 100 K, and relaxed it. r²SCAN in our DFT code at 500 eV (PAW, Γ point, dipole correction) then relaxed it for up to 12 steps, towards 0.12 eV/Å. Atoms tagged 0 stayed where the potentials put them, and those tagged 2 moved as one body. The undoped stacks' and crystalline oxides' values were calculated beforehand in our DFT code, with the same PAW files. A threshold shift is the vacuum step of a blank, which is the same stack with a layer of HfO₂, less this stack's. The learned potential is poor for open 4f shells, so it melted Lu in place of Tm, and only the DFT relaxation tells the two apart. There Tm is trivalent, with its 4f electrons held in the core, so their levels are left out of the gap. The blank's layer has as many cations as this one. What HSE06 adds to the blank is taken from a blank with eight. No cell was tested for whether bonds still join the silica to the hafnia.", "check_against_measurements": "At this dose the method failed its check. With La, Al and Y, mean shifts from the blank were 0.37 V off, where predicting no shift gives 0.29, though the three came out in the measured order. From the stack with no layer, which wasn't the check's zero, they were 0.20 V off. The measured values were interpolated or scaled from other doses, and the other elements and quantities are unchecked at this one. No measured shift was compared for Nb. No measured shift was compared for Tm.", "limits": "There is no silicon channel, gate metal or fixed charge, and the layer was put at the interface by hand. The potentials have no explicit long-range electrostatics. PET-MAD's energies favour large dipoles more than r²SCAN's do, so it probably exaggerates differences between layers. The slab's free faces can set its gap. The melt's height is fixed by an assumed volume for each oxide, which the added thickness mostly repeats.", "note": "This is one small glass. Its step scatters from glass to glass by 0.6 to 1.2 V, depending on the layer, so only the mean of many is a prediction. A state's shares are as our DFT code divides it among the atoms, and another division would give other shares.", "caution": "Some of these results are doubtful; see the notes after them.", "zero_of_the_shifts": "The blank only adds HfO₂ to HfO₂, which should shift nothing, yet its vacuum step lies 0.41 ± 0.05 V from that of the stack with no layer, for an unknown cause. So the zero of these shifts is unsure by about that much, and those from the blank were mostly more negative than the measured ones. This layer's mean shift is negative from the blank and positive from the stack with no layer, so the calculation doesn't show which way it moves a threshold.", "threshold_shift_of_all_cells_V": {"mean": -0.107, "standard_error": 0.078, "cells": 128, "mean_from_the_stack_with_no_layer": 0.303}, "r2SCAN": {"vacuum_step_hafnia_less_silica_eV": -1.239, "slab_gap_eV": 2.953, "highest_filled_state_shares": {"O": 0.93, "Si": 0.0, "Hf": 0.06, "Tm": 0.0, "Nb": 0.0}, "lowest_empty_state_shares": {"O": 0.3, "Si": 0.0, "Hf": 0.07, "Tm": 0.0, "Nb": 0.62}, "threshold_shift_V": -0.832, "largest_force_left_eV_per_angstrom": 0.792, "dopants": {"Nb": {"effective_coordination_number": 4.88, "oxygen_bond_angstrom": 1.929, "share_of_its_oxygens_on_Si": 0.19, "share_of_its_oxygens_on_Hf": 0.41}, "Tm": {"effective_coordination_number": 5.68, "oxygen_bond_angstrom": 2.22, "share_of_its_oxygens_on_Si": 0.43, "share_of_its_oxygens_on_Hf": 0.29}}, "Si_O_Si_bridges": 42, "oxygens_on_one_Si": 12, "O_O_bonds": 0}, "structure_from_the_learned_potentials": {"cell_angstrom": [10.5, 10.5, 31.0], "elements": "O O O Si O O Si Si O O O O O O Si O O Si Si O O O Si O O Si Si Si Si O O O Si Si O O O O O O O O O Si O Si O O O O O O Si Si Si O Si O Si O Si O O Si O Si Si O O O O O O O Hf Hf O O O Hf O O O Hf O Hf Hf O O O O Hf O Hf O O Hf O Hf O Hf O O Hf O Hf O O O O O O Hf O O O O Hf Hf Hf O O O O O Hf O Hf O O O Hf Hf Hf O O Hf O Hf O O O O O O Tm O O Nb O Tm O O O O O Nb O O Tm Tm O Nb O O O O O Nb O O Nb O Nb O O Tm Tm O O", "tags": "010101000100110001111001111100000010100001110011001100111000000011110011212111122111122221111111211112222122122221112211222111121211211221221121111111111111111111111111111111111111", "positions_angstrom": [[1.491, 1.993, 8.93], [2.842, 3.867, 10.679], [9.067, 2.102, 5.424], [2.962, 0.974, 11.629], [9.126, 8.83, 7.581], [10.309, 5.703, 15.015], [10.117, 4.784, 8.305], [3.852, 3.66, 6.593], [1.049, 8.034, 7.648], [5.642, 8.604, 9.74], [8.272, 7.332, 5.581], [5.706, 0.946, 8.151], [7.105, 2.263, 9.684], [0.146, 10.218, 9.042], [5.2, 6.271, 7.207], [8.322, 10.027, 5.386], [3.523, 3.583, 8.153], [0.573, 1.013, 9.868], [9.643, 6.97, 14.256], [0.081, 3.664, 12.332], [6.842, 9.46, 12.118], [2.605, 4.09, 5.68], [10.39, 8.672, 8.584], [1.446, 0.459, 11.147], [1.947, 7.785, 12.743], [6.757, 2.964, 11.119], [6.922, 8.87, 10.632], [9.686, 3.525, 11.044], [1.323, 4.971, 6.055], [8.034, 4.657, 5.777], [4.728, 7.453, 6.201], [4.507, 6.543, 8.655], [7.152, 0.854, 8.902], [3.943, 8.838, 6.497], [3.286, 7.981, 10.59], [4.949, 4.838, 6.503], [10.154, 4.555, 9.878], [9.481, 3.463, 7.601], [6.614, 1.457, 5.705], [8.233, 0.871, 7.683], [0.058, 4.29, 5.315], [7.631, 10.188, 9.909], [3.748, 5.884, 11.944], [4.194, 8.004, 9.301], [1.112, 4.947, 7.683], [1.286, 8.006, 6.036], [9.821, 1.88, 10.548], [3.658, 1.585, 10.278], [4.82, 10.1, 6.07], [6.773, 6.34, 7.468], [5.478, 3.965, 11.038], [10.324, 7.735, 9.92], [9.26, 3.594, 5.984], [5.319, 1.043, 6.56], [2.887, 2.803, 9.44], [4.621, 7.981, 13.104], [4.041, 4.354, 11.722], [9.29, 6.03, 7.666], [9.034, 8.709, 5.957], [0.013, 8.662, 5.307], [8.076, 6.075, 6.584], [2.578, 8.879, 5.647], [1.52, 6.485, 5.558], [8.101, 0.973, 6.06], [4.13, 3.729, 13.247], [3.414, 7.458, 12.176], [9.474, 7.835, 11.325], [9.771, 9.314, 11.931], [3.565, 8.89, 8.076], [4.25, 2.17, 6.164], [2.571, 1.801, 12.966], [7.956, 7.643, 10.73], [6.681, 5.436, 24.986], [7.437, 6.845, 17.47], [3.969, 5.673, 25.086], [3.909, 8.319, 21.429], [2.601, 7.017, 22.356], [0.812, 10.173, 21.64], [8.051, 7.12, 14.742], [4.085, 1.77, 25.126], [7.993, 0.321, 25.128], [0.547, 3.63, 17.906], [6.869, 3.695, 21.65], [8.783, 0.305, 18.551], [1.854, 2.87, 15.258], [6.75, 7.363, 24.3], [1.186, 3.629, 23.517], [5.047, 7.386, 25.519], [10.266, 3.553, 25.105], [2.361, 8.149, 20.106], [7.097, 1.638, 19.321], [1.081, 5.487, 17.527], [2.076, 9.873, 17.736], [1.753, 10.109, 19.74], [8.086, 1.415, 22.822], [0.31, 5.582, 19.637], [9.343, 9.143, 24.921], [0.018, 7.259, 21.821], [2.119, 6.078, 20.586], [4.728, 2.591, 19.55], [9.62, 9.136, 21.377], [7.809, 8.121, 25.693], [8.096, 6.246, 23.155], [8.959, 5.172, 24.68], [5.476, 2.019, 23.693], [3.934, 1.803, 21.1], [2.499, 2.179, 24.044], [4.679, 5.46, 23.271], [10.306, 9.566, 19.357], [2.114, 5.085, 24.523], [2.763, 0.062, 25.285], [8.268, 9.076, 23.211], [6.171, 3.941, 23.538], [5.052, 0.363, 17.967], [3.198, 9.66, 22.905], [1.654, 4.204, 21.475], [10.042, 6.832, 25.166], [3.958, 9.0, 24.755], [5.326, 4.548, 20.387], [0.572, 3.269, 19.853], [4.416, 3.72, 25.6], [5.277, 0.08, 25.246], [7.804, 3.36, 24.584], [5.736, 0.742, 21.574], [8.175, 10.404, 20.667], [9.14, 5.816, 21.337], [7.759, 1.299, 17.003], [9.17, 1.865, 24.463], [7.337, 9.31, 18.524], [10.491, 0.415, 25.073], [5.73, 8.358, 20.293], [8.129, 2.143, 20.982], [6.613, 0.18, 23.62], [5.934, 10.373, 19.737], [4.328, 3.518, 21.872], [2.662, 7.413, 24.981], [1.472, 0.283, 23.552], [4.464, 3.388, 16.189], [1.078, 6.89, 23.774], [5.583, 8.834, 23.352], [0.174, 1.914, 22.988], [10.268, 5.129, 23.089], [0.62, 8.859, 23.889], [0.57, 7.465, 17.277], [9.872, 10.415, 16.728], [8.399, 0.49, 12.302], [2.16, 9.404, 15.244], [4.237, 6.196, 20.628], [8.76, 1.085, 15.311], [3.826, 10.181, 20.324], [1.154, 9.621, 13.151], [2.575, 5.485, 16.171], [7.1, 5.772, 20.231], [2.742, 5.418, 18.661], [10.347, 8.385, 14.73], [5.469, 4.602, 18.308], [3.506, 2.542, 14.605], [8.131, 3.827, 11.37], [5.73, 8.87, 15.482], [5.33, 9.904, 13.499], [0.142, 3.729, 14.343], [10.068, 0.691, 13.929], [4.264, 5.401, 16.976], [2.032, 1.69, 20.199], [3.655, 10.201, 12.249], [8.872, 2.882, 15.06], [9.355, 3.816, 20.908], [9.747, 1.741, 19.637], [7.094, 7.43, 19.232], [6.674, 1.799, 12.208], [5.534, 5.683, 15.447], [6.492, 7.204, 15.813], [8.663, 7.627, 20.239], [0.759, 9.078, 16.437], [7.428, 0.36, 14.296], [4.273, 0.819, 15.068], [5.795, 2.352, 17.599], [3.998, 9.694, 16.55], [4.76, 7.234, 17.292], [9.657, 6.83, 12.61]]}, "structure_after_r2SCAN": {"cell_angstrom": [10.5, 10.5, 31.0], "elements": "O O O Si O O Si Si O O O O O O Si O O Si Si O O O Si O O Si Si Si Si O O O Si Si O O O O O O O O O Si O Si O O O O O O Si Si Si O Si O Si O Si O O Si O Si Si O O O O O O O Hf Hf O O O Hf O O O Hf O Hf Hf O O O O Hf O Hf O O Hf O Hf O Hf O O Hf O Hf O O O O O O Hf O O O O Hf Hf Hf O O O O O Hf O Hf O O O Hf Hf Hf O O Hf O Hf O O O O O O Tm O O Nb O Tm O O O O O Nb O O Tm Tm O Nb O O O O O Nb O O Nb O Nb O O Tm Tm O O", "tags": "010101000100110001111001111100000010100001110011001100111000000011110011212111122111122221111111211112222122122221112211222111121211211221221121111111111111111111111111111111111111", "positions_angstrom": [[1.491, 1.993, 8.93], [2.87, 3.99, 10.591], [9.067, 2.102, 5.424], [3.011, 0.905, 11.482], [9.126, 8.83, 7.581], [9.825, 6.138, 15.174], [10.117, 4.784, 8.305], [3.852, 3.66, 6.593], [1.049, 8.034, 7.648], [5.685, 8.623, 9.682], [8.272, 7.332, 5.581], [5.706, 0.946, 8.151], [7.148, 2.287, 9.652], [0.106, 10.231, 8.979], [5.2, 6.271, 7.207], [8.322, 10.027, 5.386], [3.523, 3.583, 8.153], [0.601, 0.977, 9.823], [9.248, 7.308, 14.205], [0.18, 3.866, 12.226], [6.899, 9.416, 12.123], [2.605, 4.09, 5.68], [10.39, 8.672, 8.584], [1.536, 0.302, 10.981], [2.08, 7.888, 12.83], [6.635, 2.85, 11.097], [6.934, 8.871, 10.622], [9.678, 3.474, 11.083], [1.323, 4.971, 6.055], [8.034, 4.657, 5.777], [4.728, 7.453, 6.201], [4.507, 6.543, 8.655], [7.152, 0.854, 8.902], [3.943, 8.838, 6.497], [3.4, 8.063, 10.645], [4.949, 4.838, 6.503], [9.92, 4.546, 9.876], [9.481, 3.463, 7.601], [6.614, 1.457, 5.705], [8.233, 0.871, 7.683], [0.058, 4.29, 5.315], [7.641, 10.21, 9.918], [3.941, 6.031, 11.912], [4.227, 8.018, 9.294], [1.112, 4.947, 7.683], [1.286, 8.006, 6.036], [9.908, 1.849, 10.571], [3.678, 1.642, 10.193], [4.82, 10.1, 6.07], [6.773, 6.34, 7.468], [5.527, 4.036, 11.04], [10.357, 7.717, 9.91], [9.26, 3.594, 5.984], [5.319, 1.043, 6.56], [2.866, 2.847, 9.423], [4.742, 8.057, 13.312], [4.052, 4.472, 11.637], [9.29, 6.03, 7.666], [9.034, 8.709, 5.957], [0.013, 8.662, 5.307], [8.076, 6.075, 6.584], [2.578, 8.879, 5.647], [1.52, 6.485, 5.558], [8.101, 0.973, 6.06], [3.911, 3.828, 13.119], [3.532, 7.578, 12.24], [9.444, 7.85, 11.266], [9.718, 9.358, 11.791], [3.565, 8.89, 8.076], [4.25, 2.17, 6.164], [2.483, 1.734, 12.748], [7.952, 7.623, 10.641], [6.219, 5.933, 24.52], [6.712, 7.298, 16.909], [3.507, 6.17, 24.62], [3.469, 8.739, 20.985], [2.134, 7.466, 21.885], [0.33, 10.656, 21.207], [7.612, 7.417, 14.31], [3.624, 2.267, 24.659], [7.531, 0.818, 24.662], [0.064, 4.024, 17.519], [6.413, 4.189, 21.194], [8.371, 0.785, 18.13], [1.448, 2.795, 14.956], [6.289, 7.86, 23.834], [0.725, 4.126, 23.051], [4.586, 7.883, 25.053], [9.805, 4.05, 24.639], [1.915, 8.651, 19.688], [6.696, 2.074, 18.845], [0.476, 5.912, 17.088], [1.768, 10.349, 17.418], [1.35, 10.62, 19.387], [7.643, 1.896, 22.367], [-0.196, 6.025, 19.182], [8.882, 9.64, 24.455], [-0.439, 7.728, 21.352], [1.624, 6.576, 20.083], [4.354, 3.095, 19.074], [9.171, 9.564, 20.877], [7.348, 8.618, 25.226], [7.634, 6.743, 22.689], [8.497, 5.67, 24.214], [5.014, 2.517, 23.226], [3.551, 2.305, 20.617], [2.038, 2.677, 23.578], [4.217, 5.957, 22.805], [9.909, 10.044, 18.92], [1.653, 5.583, 24.057], [2.302, 0.559, 24.819], [7.806, 9.574, 22.745], [5.709, 4.439, 23.072], [4.68, 0.741, 17.628], [2.716, 10.101, 22.455], [1.185, 4.72, 21.015], [9.58, 7.33, 24.7], [3.497, 9.497, 24.289], [4.878, 5.058, 19.899], [0.107, 3.715, 19.454], [3.954, 4.217, 25.134], [4.815, 0.578, 24.78], [7.342, 3.857, 24.118], [5.368, 1.272, 21.124], [7.697, 10.831, 20.224], [8.651, 6.285, 20.851], [7.493, 1.835, 16.54], [8.708, 2.362, 23.996], [6.97, 9.752, 18.069], [10.029, 0.912, 24.607], [5.268, 8.759, 19.744], [7.653, 2.62, 20.54], [6.151, 0.677, 23.154], [5.567, 10.778, 19.363], [3.874, 4.031, 21.381], [2.2, 7.91, 24.515], [1.011, 0.781, 23.086], [3.936, 3.696, 15.9], [0.617, 7.388, 23.308], [5.122, 9.331, 22.886], [-0.285, 2.42, 22.513], [9.792, 5.61, 22.619], [0.159, 9.356, 23.422], [0.286, 7.964, 17.054], [9.605, 10.937, 16.436], [8.409, 0.6, 12.084], [1.857, 9.8, 15.015], [3.736, 6.667, 20.138], [8.742, 1.618, 14.987], [3.427, 10.655, 19.966], [1.05, 9.723, 13.018], [1.908, 5.508, 15.631], [6.654, 6.242, 19.739], [2.222, 5.984, 18.113], [10.018, 8.709, 14.555], [4.889, 5.176, 17.83], [3.159, 2.637, 14.395], [8.128, 3.366, 11.629], [5.632, 9.406, 15.313], [5.461, 10.434, 13.348], [0.254, 4.379, 14.196], [9.944, 0.91, 13.641], [3.669, 5.726, 16.466], [1.628, 2.183, 19.8], [3.778, 10.179, 12.096], [8.998, 3.391, 14.741], [8.871, 4.288, 20.448], [9.314, 2.164, 19.293], [6.662, 7.876, 18.652], [6.247, 1.59, 11.957], [4.98, 5.879, 15.008], [5.84, 7.549, 15.045], [8.257, 8.053, 19.696], [0.452, 9.562, 16.239], [7.38, 0.903, 13.991], [4.168, 1.104, 14.888], [5.412, 2.669, 17.135], [3.704, 9.907, 16.266], [4.008, 7.652, 16.422], [9.625, 6.911, 12.611]]}, "notes_on_the_results": {"known_limit": "Where our DFT code holds a lanthanide's 4f shell in the core, it uses pslibrary's PAW files with an added f projector. That projector was set by agreement with VASP, so a repeat in VASP isn't wholly independent. "}, "run_times": ["melt and quench of 2 cells with the learned potential PET-MAD, 64 runs (180 atoms): 2,581 to 5,042 s each on 4 vCPUs (AMD EPYC, Intel Xeon).", "r²SCAN relaxation in our DFT code, 128 runs (180 atoms): 157 to 736 s each on 16 vCPUs (AMD EPYC, Intel Xeon).", "HSE06 single point in our DFT code, 4 runs (180 atoms): 952 to 1,019 s each on 16 vCPUs (AMD EPYC)."]}